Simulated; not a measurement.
{"formula": "AgMgGaSe3", "space_group": "Cm", "property": "surface energy and band edges", "of": {"face": "(1 0 0)", "terminations": ["AgSe, with Ga at 1.97 Å beneath it as cut", "Mg, with Se at 0.11 Å beneath it as cut"]}, "method": {"name": "r²SCAN+rVV10 on a slab", "program": "dft"}, "notes": ["The cut breaks 4.1 Ag–Se (2.65 Å) and 4.1 Mg–Se (2.53 Å) bonds per nm², for the two new faces together.", "The slab's two sides differ, so its energy and stress are their means, and any pair of numbers is in the order of the terminations.", "The slab is bare and stoichiometric. A learned potential (PET-OMat) chose its cut.", "The remaining notes are on the crystal's structure and ground state.", "r²SCAN+rVV10 puts Cu's and Ag's filled d levels too high, so such a compound's gap is typically 0.6 to 1.1 eV too narrow, and can close."], "caution": "Some of these results are doubtful; see the notes after them.", "values": {"mean_surface_energy_J_per_m2": null, "ionisation_energy_eV": null, "electron_affinity_eV": null}, "structure": {"cell": {"a": 13.7, "b": 4.051, "c": 6.013, "beta": 115.65}, "sites": [["Ag", "2a", 0, 0, 0], ["Mg", "2a", 0.3271, 0, 0.3167], ["Ga", "2a", 0.6588, 0, 0.6695], ["Se", "2a", 0.1665, 0, 0.4377], ["Se", "2a", 0.4977, 0, 0.7179], ["Se", "2a", 0.8182, 0, 0.0538]], "relaxed_in": "r²SCAN+rVV10", "starting_structure": "a calculated one, made by putting other elements into a structure from the Materials Project or the Crystallography Open Database and relaxing it with the learned potential PET-OMat", "slab": {"atoms": 24, "thickness_A": 24.7, "surface_cell": {"a": 4.05, "b": 6.01, "gamma": 90.0}}}, "ground_state": {"method": "r²SCAN+rVV10", "program": "dft", "energy_above_hull_meV_per_atom": 37, "magnetic_order": "none"}, "notes_on_the_results": {"notes": ["As cut, the slab seems to have an electric field inside, from a polar cut or from charge that passes between its sides, and it wasn't relaxed. Another termination of this face needn't have one. Such a field tilts a slab's levels, and makes its energy depend on its thickness. So its figures are unreliable, and none is given as a value."], "on_the_method": {"known_error": "None applies, since it gives no value."}}, "run_times": {"this_property": ["The learned potential PET-OMat, first guess at the structure, which DFT may not use (6 atoms): 9 s on 4 vCPUs (AMD EPYC).", "The learned potential PET-OMat, screening and relaxations of candidate slabs, 5 runs (at most 128 atoms): from 34 s (1 face) to 3.2 min (15 faces) on 16 vCPUs, summing to 6.1 min.", "r²SCAN+rVV10 relaxation in a fixed cell (36 atoms, 8 k-points, cell with vacuum, 7 steps): 3.7 min on 4 vCPUs (Intel Xeon Platinum 8488C).", "r²SCAN+rVV10 relaxation in a fixed cell (54 atoms, 8 k-points, cell with vacuum, 5 steps): 85 s on 16 vCPUs (AMD EPYC).", "r²SCAN+rVV10 single point, 7 runs: from 14 s (6 atoms, 204 k-points) to 2.3 min (36 atoms, 15 k-points, cell with vacuum) on 4 vCPUs, summing to 5.5 min.", "r²SCAN+rVV10 single point, 15 runs: from 13 s (12 atoms, 112 k-points) to 3.0 min (48 atoms, 56 k-points, cell with vacuum) on 16 vCPUs (AMD EPYC), summing to 17 min.", "r²SCAN+rVV10 single point with band energies (54 atoms, 15 k-points, bands at 17 k-points, cell with vacuum): 2.3 min on 16 vCPUs (AMD EPYC).", "r²SCAN+rVV10 single point with band energies, 2 runs (6 atoms, 135 k-points, bands at 1 k-point): 16 s each on 4 vCPUs (AMD EPYC).", "HSE06 single point with band energies (6 atoms, 135 k-points, bands at 1 k-point): 48 s on 16 vCPUs (AMD EPYC).", "HSE06 single point (36 atoms, 6 k-points, cell with vacuum): 19 min on 16 vCPUs (AMD EPYC).", "Together these used 13 vCPU-hours.", "These runs were for 6 cuts of its faces together."]}}